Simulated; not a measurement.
{"formula": "TlBS3", "space_group": "Cc", "property": "refractive index and optical absorption", "method": {"name": "r²SCAN by independent particles, moved to HSE06's gap, without excitons, local fields, phonons or spin–orbit coupling", "program": "dft", "known_error": "In our tests on 54 crystals with direct gaps over 1.2 eV, it missed the refractive index measured below the gap by 3% on average, while Abbe numbers were about a quarter too high, and absorption near the edge was often only half the measured."}, "notes": ["If p, d or f levels of Tl form a band edge, spin–orbit coupling mixes them, which can brighten a weak or forbidden transition, though not one that parity forbids, and can shrink the spread between polarisations.", "The onsets share the error of HSE06's gap. In our tests on 150 semiconductors to which it gave 1 to 4 eV, HSE06 missed the measured gap by 0.3 eV on average, and was up to about 1 eV too narrow in ionic ones.", "Coordinates of k are in the reciprocal axes of the conventional cell.", "The remaining notes are on the crystal's structure and ground state.", "The gap in r²SCAN is typically 20 to 30% too narrow, by our tests.", "With spin–orbit coupling a gap in r²SCAN is usually too narrow, so it needn't be nearer the real one than the gap without."], "caution": "Some of these results are doubtful; see the notes after them.", "structure": {"cell": {"a": 7.08, "b": 11.839, "c": 5.819, "beta": 115.08}, "sites": [["Tl", "4a", 0, 0.1633, 0], ["B", "4a", 0.0353, 0.4794, 0.5967], ["S", "4a", 0.1989, 0.4478, 0.9462], ["S", "4a", 0.2916, 0.069, 0.5608], ["S", "4a", 0.423, 0.1554, 0.9038]], "relaxed_in": "r²SCAN", "starting_structure": "a calculated one from the Alexandria database"}, "values": {"refractive_index_at_long_wavelengths": 2.43, "electronic_permittivity": 5.9, "refractive_index_at_589_nm": 2.57, "refractive_index_at_589_nm_by_polarisation": {"at 3° from a": 2.48, "along b": 2.54, "nearly perpendicular to the ab plane": 2.7}, "birefringence_at_long_wavelengths": 0.196, "birefringence_at_589_nm": 0.216, "abbe_number": null, "onset_of_direct_absorption_at_1_per_μm_eV": 3.02, "onset_above_band_gap_eV": 0.47, "onset_of_direct_absorption_at_10_per_μm_eV": 3.28, "direct_absorption_at_589_nm_per_μm": 0, "efficiency_of_an_ideal_solar_cell_0.5_μm_thick_by_direct_absorption_percent": 3.5}, "ground_state": {"method": "r²SCAN", "program": "dft", "energy_above_hull_meV_per_atom": 7, "magnetic_order": "none"}, "notes_on_the_results": {"notes": ["Every transition is moved up by 0.63 eV, which makes the least direct gap 3.00 eV, as in HSE06. The band gap in HSE06 is 2.55 eV, and without phonons nothing is absorbed between the two.", "The transition across r²SCAN's least direct gap, at a point near k = (0.06, 0.94, 0.29), is weak: its Kane energy 2|p|²/m is 0.46 eV, as a mean over polarisations. The first transition at that point whose mean Kane energy is 1 eV or more lies 1.38 eV higher.", "Some polarisation reaches 1 per μm at 3.00 eV, and at 3.17 eV all of them do, a spread of 0.17 eV. The first polarisation lies at 32° from c and the last at 57° from a, 90° apart.", "Up to 10 eV, the mean ε₂, smoothed by 0.1 eV, has a peak of 9.0 at 6.5 eV.", "The mean index rises by 0.1328 from 656 to 486 nm, for an Abbe number of 11.9, which doesn't count, since with phonons the crystal would absorb some of that light across its indirect gap.", "Sunlight (AM1.5G) offers 5.6 mA/cm² above the band gap of 2.55 eV, of which a film 500 nm thick on a mirror, with no reflection at its front, absorbs 1.7 by direct transitions. With only the radiative loss of a perfect absorber with that gap, a film's efficiency would be 3.5%. With so indirect a gap a real film also absorbs with a phonon's help, as silicon does, and could be far more efficient.", "Spin–orbit coupling, which is left out, narrows the least direct gap by 0.15 eV, and may move the onsets by as much."]}, "run_times": {"this_property": ["HSE06 single point with band energies (10 atoms, 48 k-points, bands at 5 k-points): 12 s on 16 vCPUs (Intel Xeon).", "r²SCAN single point with independent-particle optics (10 atoms, 80 k-points, 76 bands, k·p interpolation between the k-points): 61 s on 4 vCPUs (Intel Xeon).", "r²SCAN single point with independent-particle optics (10 atoms, 80 k-points, 1 k-point for the optics, 18 empty bands): 30 s on 4 vCPUs (Intel Xeon).", "Together these used 9.3 vCPU-minutes."]}}